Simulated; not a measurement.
{"formula": "Sr2InAlS5", "space_group": "Cmc2_1", "property": "band gap", "method": {"name": "HSE06, without phonons or spin–orbit coupling, but for the values that name the coupling", "program": "dft", "known_error": "In our tests on 150 semiconductors to which it gave 1 to 4 eV, HSE06 missed the measured gap by 0.3 eV on average, and was up to about 1 eV too narrow in ionic ones."}, "values": {"band_gap_eV": 3.02, "gap_type": "direct", "valence_top_at": "Γ", "conduction_bottom_at": "Γ", "least_direct_gap_eV": 3.02, "band_gap_with_spin_orbit_eV": 3.01}, "structure": {"cell": {"a": 3.877, "b": 17.774, "c": 12.196}, "sites": [["Sr", "4a", 0, 0.1128, 0], ["Sr", "4a", 0, 0.1242, 0.3657], ["In", "4a", 0, 0.2164, 0.6502], ["Al", "4a", 0, 0.4386, 0.2406], ["S", "4a", 0, 0.0476, 0.6396], ["S", "4a", 0, 0.2865, 0.0078], ["S", "4a", 0, 0.3161, 0.2968], ["S", "4a", 0, 0.3557, 0.6791], ["S", "4a", 0, 0.4984, 0.3992]], "relaxed_in": "r²SCAN", "starting_structure": "a calculated one from the Alexandria database"}, "ground_state": {"method": "r²SCAN", "program": "dft", "energy_above_hull_meV_per_atom": 23, "band_gap_eV": 2.48, "magnetic_order": "none"}, "notes_on_the_results": {"notes": ["The gap with spin–orbit coupling is HSE06's, less the 0.01 eV that the coupling takes from the gap in r²SCAN on this structure."]}, "run_times": {"this_property": ["HSE06 single point with band energies (18 atoms, 24 k-points, bands at 3 k-points): 35 s on 16 vCPUs (AMD EPYC).", "r²SCAN+SOC single point with band energies (18 atoms, 24 k-points, with a search for the band edges over many further k-points): 1.8 min on 16 vCPUs (AMD EPYC).", "Together these used 38 vCPU-minutes.", "Of these, the runs added for a study of the band edges with spin–orbit coupling (methods run: r²SCAN+SOC) used 29 vCPU-minutes.", "A calculation may also rest on runs that weren't added for it."]}}